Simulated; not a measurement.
{"formula": "K2CuNbSe4", "space_group": "Fddd", "property": "Seebeck coefficient against doping and temperature", "of": {"carriers": "electrons"}, "method": {"name": "Boltzmann equation at a constant relaxation time, on r²SCAN's bands with spin–orbit coupling and without rVV10", "program": "The DFT code and BoltzTraP2 26.3.1", "known_error": "In our only tests with gaps over 1 eV in r²SCAN, on three oxides and TiCoSb, whose gaps reach 2.2 eV, it fell short of all 14 measured coefficients, typically by a third. Our checks add no k-points between the lines that a note describes, so a value can occasionally be off by several times what they show, above all where many bands cross near an edge, as in a supercell."}, "notes": ["Each mass is that of one parabolic band with as many electrons and the same conductivity or Seebeck coefficient.", "The values without an axis are for grains of all orientations side by side.", "While one sign of carrier conducts, the coefficient depends on how the relaxation time changes with energy, and not on its length. The second set of values has scattering in proportion to the density of states, which in doped crystals missed measurements by more, nearly always falling short, and sometimes had the wrong sign.", "The highest power factor is sought among the dopings of 10¹⁷ to 10²¹ per cm³ that give the coefficient the carriers' own sign, and leave the Fermi level within 0.5 eV of the gap.", "Doping only moves the Fermi level in the static crystal's bands, which is crude at 10²¹ per cm³. Phonon drag and polarons are left out, and whether the crystal can be so doped or so heated isn't calculated.", "The remaining notes are on the crystal's structure and ground state.", "r²SCAN+rVV10 puts Cu's and Ag's filled d levels too high, so such a compound's gap is typically 0.6 to 1.1 eV too narrow, and can close."], "values": {"net_doping_per_cm3": [1e+18, 1e+19, 1e+20, 1e+21], "seebeck_coefficient_microvolt_per_K": {"300 K": [-610, -412, -219, -65], "600 K": [-689, -491, -294, -110], "900 K": [-733, -535, -337, -146]}, "seebeck_coefficient_with_scattering_by_density_of_states_microvolt_per_K": {"300 K": [-572, -374, -181, -37], "600 K": [-646, -448, -251, -65], "900 K": [-689, -490, -292, -98]}, "seebeck_coefficient_by_axis_microvolt_per_K": {"a": {"300 K": [-612, -414, -221, -60], "600 K": [-686, -488, -291, -102], "900 K": [-728, -530, -332, -140]}, "b": {"300 K": [-608, -410, -217, -68], "600 K": [-687, -489, -292, -106], "900 K": [-727, -528, -330, -136]}, "c": {"300 K": [-604, -405, -205, -137], "600 K": [-743, -546, -354, -210], "900 K": [-810, -612, -415, -226]}}, "conductivity_over_relaxation_time_1e18_per_ohm_m_s": {"300 K": [0.017, 0.17, 1.6, 13], "600 K": [0.013, 0.13, 1.3, 10], "900 K": [0.0099, 0.099, 0.97, 8.0]}, "conductivity_over_relaxation_time_by_axis_1e18_per_ohm_m_s": {"a": {"300 K": [0.028, 0.28, 2.8, 22], "600 K": [0.023, 0.23, 2.2, 17], "900 K": [0.017, 0.17, 1.6, 13]}, "b": {"300 K": [0.019, 0.19, 1.9, 15], "600 K": [0.015, 0.15, 1.5, 12], "900 K": [0.011, 0.11, 1.1, 8.8]}, "c": {"300 K": [0.0021, 0.021, 0.2, 1.2], "600 K": [0.0018, 0.018, 0.18, 1.9], "900 K": [0.0019, 0.019, 0.19, 2.0]}}, "undoped_seebeck_coefficient_microvolt_per_K": {"900 K": 31}, "undoped_seebeck_coefficient_with_scattering_by_density_of_states_microvolt_per_K": {"900 K": -242}, "undoped_seebeck_coefficient_by_axis_microvolt_per_K": {"a": {"900 K": 248}, "b": {"900 K": -382}, "c": {"900 K": -806}}, "undoped_conductivity_over_relaxation_time_1e18_per_ohm_m_s": {"900 K": 0.00013}, "undoped_conductivity_over_relaxation_time_by_axis_1e18_per_ohm_m_s": {"a": {"900 K": 0.00026}, "b": {"900 K": 0.00011}, "c": {"900 K": 1.5e-05}}, "undoped_carriers_of_each_sign_per_cm3": {"900 K": 6400000000000000.0}, "fermi_level_above_the_conduction_band_bottom_eV": {"300 K": [-0.12, -0.07, 0.0, 0.12], "600 K": [-0.31, -0.19, -0.06, 0.1], "900 K": [-0.51, -0.33, -0.15, 0.05]}, "conductivity_mass_in_electron_masses": {"300 K": [1.7, 1.7, 1.8, 2.2], "600 K": [2.1, 2.1, 2.2, 2.7], "900 K": [2.8, 2.9, 2.9, 3.5]}, "seebeck_mass_in_electron_masses": {"300 K": [2.5, 2.5, 2.4, 2.2], "600 K": [2.3, 2.3, 2.3, 2.0], "900 K": [2.1, 2.1, 2.1, 2.0]}, "highest_power_factor_over_relaxation_time_1e10_W_per_m_K2_s": {"300 K": 8.5, "600 K": 16, "900 K": 18}, "doping_at_that_power_factor_per_cm3": {"300 K": 2e+20, "600 K": 4e+20, "900 K": 6e+20}, "seebeck_coefficient_at_that_power_factor_microvolt_per_K": {"300 K": -159, "600 K": -174, "900 K": -186}, "gap_of_these_bands_eV": 1.84}, "structure": {"origin_choice": 2, "cell": {"a": 5.709, "b": 13.387, "c": 23.793}, "sites": [["K", "16g", 0.125, 0.125, 0.4451], ["Cu", "8a", 0.125, 0.125, 0.125], ["Nb", "8b", 0.125, 0.125, 0.625], ["Se", "32h", 0.1213, 0.2707, 0.9327]], "relaxed_in": "r²SCAN+rVV10", "starting_structure": "a calculated one from the Materials Project"}, "ground_state": {"method": "r²SCAN+rVV10", "program": "dft", "energy_above_hull_meV_per_atom": 0, "magnetic_order": "none"}, "notes_on_the_results": {"notes": ["The bands have a gap of 1.84 eV, against a gap of 1.87 eV without spin–orbit coupling.", "Within 0.3 eV of their bottom, the conduction bands have minima at Γ (one valley), at the zone-boundary point k = (0, 0, 1) (one valley, 0.01 eV higher), at a point near k = (0.39, 0, 0) (2 valleys, 0.17 eV higher) and at Γ (one valley, 0.26 eV higher). Here k is in the reciprocal axes of the conventional cell. Valleys with a barrier of under 15 meV between them count as one. Where two bands cross, the interpolation can make the crossing look like a valley.", "The sums count the calculated bands' states within 1.2 eV of the band edges, with BoltzTraP2's limit on the Fermi function's argument (fd._FD_XMAX) set to 60. For the second set, our script finds the mean squared velocity at each energy in bins of 0.005 meV, on up to eight randomly shifted k-meshes.", "BoltzTraP2 interpolated the bands from 455 k-points that symmetry leaves distinct, and misses further points near the edges by about 1 meV. The crystal's lattice planes lie up to 11.9 Å apart, so each k-point near a band edge was put on a line of 16 across the zone, at right angles to those planes. As a check, the sums were repeated with lines of half as many, and with a Fourier series that is smoother from one line to the next, each time with other random shifts. That changes the given tables of Seebeck coefficients and conductivities by 2% or less, with a coefficient's size taken as at least 86 μV/K and at most 500.", "The undoped values hang on the gap, and the coefficient above all on the assumption that electrons and holes have the same relaxation time. At 900 K the two sets disagree even in its sign, so the bands alone don't settle it. At 900 K they hold only for a perfect crystal, since a real one's defects can outnumber so few carriers. At 300 and 600 K so few carriers cross the gap that they aren't given."]}, "run_times": {"this_property": ["r²SCAN single point, 2 runs (16 atoms): 14 s (20 k-points) and 34 s (120 k-points) on 4 vCPUs (AMD EPYC).", "r²SCAN single point with band energies (16 atoms, 20 k-points, bands at 64 k-points): 18 s on 16 vCPUs (AMD EPYC).", "r²SCAN single point with band energies (16 atoms, 20 k-points, bands at 19 k-points): 21 s on 4 vCPUs (AMD EPYC).", "r²SCAN+SOC single point with band energies, 2 runs (16 atoms, 20 k-points): 42 s (bands at 32 k-points) and 2.8 min (bands at 111 k-points) on 16 vCPUs (Intel Xeon).", "r²SCAN+SOC single point with band energies, 3 runs (16 atoms, 20 k-points): from 98 s (bands at 120 k-points) to 2.4 min (bands at 119 k-points) on 16 vCPUs (Intel Xeon), summing to 6.0 min.", "BoltzTraP2, band interpolation and Boltzmann transport, 3 runs (16 atoms, 18 bands): from 20 s (253 irreducible k-points) to 26 s (455 irreducible k-points) on 4 vCPUs (AMD EPYC), summing to 66 s.", "BoltzTraP2, band interpolation and search for valleys (16 atoms, 18 bands, 103 irreducible k-points): 3 s on 4 vCPUs (AMD EPYC).", "Together these used 2.8 vCPU-hours."]}}